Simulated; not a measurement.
{"formula": "Zn5Se4S", "space_group": "R3m", "property": "large polarons", "method": {"name": "r²SCAN, by Fröhlich's model and Feynman's solution of it, from the band masses, the Born charges and the vibrations at Γ", "program": "dft", "known_error": "In our tests on six simple semiconductors and halides, the electrons' coupling lay within 20% of the value that follows from measurements in five (listed by Devreese, arXiv:cond-mat/0004497) and was half of it in CuCl (whose measured phonon we took from memory), and holes, edges of d or f bands and compounds of Pb, Bi or Po weren't tested."}, "notes": ["Spin–orbit coupling is left out. Where an edge is made of the levels of Se, other than s levels, it can change that carrier's mass severalfold, and the other values change with the mass.", "Masses are in electron masses, at the polar phonons' energy from each band edge, and α is the Fröhlich coupling. The model leaves out short-range forces, which can trap a carrier whatever its α.", "The remaining notes are on the crystal's structure and ground state.", "The gap in r²SCAN is typically 20 to 30% too narrow, by our tests."], "values": {"electron_frohlich_coupling": 0.413, "electron_polaron_binding_meV": 14, "electron_polaron_mass_m_e": 0.16, "hole_frohlich_coupling": 0.912, "hole_polaron_binding_meV": 30, "hole_polaron_mass_m_e": 0.91, "mean_longitudinal_polar_phonon_meV": 33}, "structure": {"cell": {"a": 3.967, "c": 48.601}, "sites": [["Zn", "3a", 0, 0, 0], ["Zn", "3a", 0, 0, 0.1978], ["Zn", "3a", 0, 0, 0.3956], ["Zn", "3a", 0, 0, 0.5988], ["Zn", "3a", 0, 0, 0.7968], ["Se", "3a", 0, 0, 0.1474], ["Se", "3a", 0, 0, 0.5484], ["Se", "3a", 0, 0, 0.7464], ["Se", "3a", 0, 0, 0.9494], ["S", "3a", 0, 0, 0.3476]], "relaxed_in": "r²SCAN", "starting_structure": "a calculated one from the Materials Project"}, "ground_state": {"method": "r²SCAN", "program": "dft", "energy_above_hull_meV_per_atom": 8, "magnetic_order": "none"}, "notes_on_the_results": {"notes": ["ε∞ is 6.21 and ε₀ is 9.33, and 1/ε∞ − 1/ε₀, as a mean over directions, is 0.0538. The longitudinal polar modes that screen most lie between 29 and 40 meV.", "Electrons, at Γ: the conductivity mass is 0.15, and α uses ⟨√m⟩² = 0.14. Summed over the polar modes, α is 0.41, and with a mean phonon of 33 meV the length √(ħ/2mω) is 28.5 Å. The polaron is bound by 13.7 meV, and its mass is 0.16.", "Holes, at Γ: the conductivity mass is 0.75, and α uses ⟨√m⟩² = 0.70, over 2 bands. Summed over the polar modes, α is 0.91, and with a mean phonon of 33 meV the length √(ħ/2mω) is 12.9 Å. The polaron is bound by 30.4 meV, and its mass is 0.91. With the band's anisotropy, the coupling adds to the polaron's mass, to first order, as α = 1.09 would in a round band. By direction and band, the masses run from about 0.13 to 5.7 or more, so one mass stands for them only roughly.", "Each band within 0.12 eV of an edge is calculated out to 0.4 Å⁻¹ from it, and interpolated smoothly between the calculated directions. The conductivity mass is from the carriers' mean squared speed in those bands, by Boltzmann's weights. Their kT is set to two fifths of the phonons' energy, so that a parabolic band's current would be carried at that energy.", "For the coupling and the range of masses, a band is taken as a parabola in each direction, which understates α and the polaron's mass where it flattens further out. Where it doesn't reach the phonons' energy, the parabola is fitted where it comes nearest to that, and is rough. In the coupling, a split-off band counts by its Boltzmann factor at 300 K, or is left out if it's over 0.04 eV away and flat in some direction. A polaron's mass is the conductivity mass times the factor that Feynman's whole solution gives for the ellipsoid that best fits its band."]}, "run_times": {"this_property": ["r²SCAN DFPT Γ-point phonons, permittivity and Born charges with their ground state (10 atoms, 100 k-points, 240-point k-mesh for the field's response in a reduced basis): 7.8 min on 16 vCPUs (AMD EPYC).", "r²SCAN single point with band energies (10 atoms, 49 k-points, bands at 56 k-points): 19 s on 4 vCPUs (AMD EPYC).", "Together these used 2.1 vCPU-hours."]}}